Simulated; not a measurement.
{"material": "amorphous As₂₅Te₄₉Se₂₆", "nominal_atomic_percent": {"As": 25.0, "Se": 26.0, "Te": 49.0}, "how_its_cells_were_made": "A learned potential (a NEP) cooled 6 melts of about 100 atoms (starting temperature 1200 K) at 0.7 K/ps, under 0.3 GPa, and another, PET-MAD, annealed them. VASP, in r²SCAN+rVV10 without spin, then relaxed each glass's atoms and volume at 0 K. The melts were cooled under a load, which was chosen to bring six trial glasses near their measured densities. So fast a quench leaves more disorder than a real glass has, and the composition may really crystallise or unmix.", "cell": "Number 3 of 6. One cell's values scatter about the glass's.", "atoms_in_the_cell": {"As": 24, "Se": 25, "Te": 47}, "structure": {"method": "A learned potential's quench, last relaxed in r²SCAN+rVV10 by our DFT code.", "cubic_cell_side_angstrom": 14.697, "positions_angstrom": {"As": [[14.34, 13.57, 10.27], [4.22, 6.31, 10.24], [12.03, 0.86, 3.44], [9.71, 1.76, 9.59], [13.12, 13.26, 13.71], [13.95, 2.89, 4.09], [12.81, 11.0, 8.62], [9.97, 6.46, 14.31], [7.78, 14.47, 1.5], [5.68, 6.66, 4.95], [2.01, 10.29, 11.91], [0.9, 5.75, 2.41], [5.86, 2.56, 14.05], [5.55, 13.78, 5.76], [14.12, 6.83, 7.92], [10.41, 4.58, 11.83], [2.65, 8.75, 4.26], [9.95, 14.66, 0.34], [3.08, 0.84, 2.93], [13.54, 7.52, 14.54], [8.75, 8.65, 5.2], [7.59, 5.57, 2.39], [2.25, 1.42, 13.66], [9.9, 11.66, 6.17]], "Se": [[0.49, 13.55, 12.52], [9.42, 6.83, 11.99], [0.63, 2.65, 2.23], [3.24, 6.66, 5.3], [0.59, 2.88, 12.72], [7.75, 10.62, 6.34], [6.49, 3.63, 11.94], [6.02, 8.64, 3.61], [10.58, 1.42, 5.25], [1.41, 9.35, 6.36], [2.66, 4.55, 10.78], [1.21, 10.34, 9.67], [10.47, 10.49, 8.21], [5.23, 14.49, 3.48], [8.14, 4.91, 0.15], [13.33, 5.83, 1.56], [1.87, 7.9, 12.01], [8.88, 1.14, 13.25], [0.67, 8.15, 3.0], [9.8, 4.2, 9.52], [11.73, 1.12, 8.33], [12.22, 12.5, 10.53], [10.54, 10.09, 4.4], [8.65, 13.77, 3.68], [3.59, 3.34, 14.24]], "Te": [[4.29, 11.55, 5.43], [9.22, 8.55, 1.03], [13.14, 2.36, 14.2], [13.59, 1.46, 10.11], [5.75, 4.98, 8.55], [9.95, 6.7, 3.0], [14.02, 4.23, 8.19], [7.17, 12.07, 0.61], [12.96, 9.79, 1.2], [1.63, 14.2, 4.73], [3.36, 3.27, 3.9], [12.47, 6.85, 5.77], [4.62, 11.12, 11.6], [9.95, 7.41, 7.31], [5.8, 3.05, 5.2], [1.48, 7.95, 14.56], [12.65, 7.53, 10.02], [11.01, 13.1, 3.04], [3.96, 11.82, 1.52], [11.29, 1.36, 12.13], [13.33, 12.7, 6.67], [1.1, 11.19, 1.64], [13.83, 10.18, 5.59], [0.35, 1.52, 6.09], [12.97, 5.41, 11.7], [10.75, 2.22, 1.55], [5.5, 0.07, 13.19], [4.65, 11.21, 8.18], [6.32, 7.49, 7.38], [8.5, 11.39, 11.17], [4.67, 9.62, 14.62], [3.46, 0.58, 11.47], [6.75, 9.29, 11.26], [0.31, 5.26, 4.94], [5.65, 5.97, 12.44], [11.31, 3.99, 5.4], [8.83, 5.04, 6.25], [2.06, 3.86, 8.4], [14.37, 13.52, 1.35], [3.78, 0.52, 7.17], [7.67, 3.06, 3.18], [9.43, 11.4, 13.77], [2.31, 12.52, 8.75], [5.74, 1.37, 9.09], [12.79, 10.65, 13.28], [8.08, 1.26, 7.48], [4.52, 7.54, 1.78]]}}, "density": {"method": "The volume that VASP's r²SCAN+rVV10 gave after the learned potential's quench.", "known_error": "It was about 4% under the measured density in 32 chalcogenide glasses and films.", "g_per_cm3": 5.11}, "thermal_conductivity": {"method": "Calculated by the harmonic theory of Allen and Feldman, in r²SCAN+rVV10 without spin, by our plane-wave PAW DFT code. That relaxed the cell's atoms again at its volume, to 0.003 eV/Å, and found its force constants by perturbation theory, at 300 eV and Γ. They were interpolated to 4×4×4 wavevectors, with the long-ranged forces of the Born charges. A mode's diffusivity sums its couplings to the others by the heat flux, and we gave that sum's delta function a Gaussian's standard deviation of 0.31 meV, which is four spacings of the lower half of the modes. The modes have Bose–Einstein statistics, and the structure is frozen at every temperature. Anharmonicity, the long free paths of sound waves, any electrons' heat and a film's interfaces are left out.", "known_error": "It usually reads low, and it failed its check on changes. For about 35 chalcogenide glasses and films at room temperature, it gave a median of about 0.75 of the measured value, and 0.6 to 1.15 for eight in ten. Most bulk selenides read about 0.7, as did Ge₂Sb₂Te₅, the best-measured film, while one laboratory's films and two Te-rich glasses mostly read high. It followed the changes among bulk Ge–Ga–Se glasses, but among like tellurides it did worse than assuming none. Other temperatures are unchecked, and many such glasses soften or crystallise below 600 K.", "at_300_k_w_per_m_k": 0.14, "along_x_y_and_z_at_300_k_w_per_m_k": [0.156, 0.125, 0.141], "by_temperature_w_per_m_k": {"100 K": 0.132, "150 K": 0.137, "200 K": 0.139, "250 K": 0.14, "300 K": 0.14, "400 K": 0.141, "500 K": 0.141, "600 K": 0.141}}, "dielectric_response": {"method": "Perturbation theory in r²SCAN+rVV10 by our DFT code, on one shifted k-point, with the ions' part from the harmonic modes at Γ. One soft mode can dominate that part in a cell.", "known_error": "These weren't checked against measurements, and defect levels in a quenched cell's gap can inflate them. In 99 chalcogenide cells the electronic constant was a median 6% above that of a method in VASP, and the static one 9%. In this cell, the program warned that the k-points may be too few for this response.", "electronic_dielectric_constant": 14.0, "static_dielectric_constant": 27.8, "mean_born_charges_e": {"As": 1.67, "Se": -1.4, "Te": -0.11}}, "run_times": ["r²SCAN+rVV10 relaxation, perturbation theory with a field and Allen–Feldman sums in our DFT code (96 atoms): 1,390 s on 16 vCPUs (AMD EPYC)."]}